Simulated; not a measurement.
{"what": "Decomposition of SiH3OCH(CH2N(CH3)2)(CH3) in the gas", "formula": "SiC5H15NO", "abbreviations": {"Hdmap": "1-dimethylamino-2-propanol, C5H13NO"}, "about": "The first step by which one uncharged molecule falls into two, in the gas, which competes with atomic layer deposition. Routes of several steps, chains of radicals, reactions between molecules and those on surfaces weren't searched, and any of them can be far faster. The molecule is a precursor, a co-reactant or a possible by-product of a cycle that deposits a conductor, and may never have been made. Formulas show which atoms are joined, and no multiple bonds.", "method": {"program": "Our DFT code, in Gaussian basis sets, with all electrons and scalar relativity (X2C), but for the values that are marked as in plane waves.", "search": "The learned potential OrbMol-v2 searched each species' shapes, conformers and spins. It also ranked the breaking of every bond outside a ring, and the usual eliminations, in which an atom or group moves through a ring of up to six to another that then leaves. It sought the saddles of up to six with low products. DFT followed the loss of each ligand from a metal, and what the potential found likeliest of the rest. Retro-ene steps, those that break two bonds of a ring, and most within one alkyl group weren't searched.", "structures": "The lowest few forms of each low spin, and the saddles, were relaxed in PBE0-D3(BJ), which also gave the harmonic vibrations. That used x2c-TZVPPall on C and H, and the energies' basis on other atoms.", "energies": "Single points on those structures, each with a search for lower electronic states, in x2c-TZVPPall (quadruple zeta from K on) with added diffuse functions, and with no counterpoise correction. Open shells are unrestricted, and so is a singlet where that lowers it. Each species has the spin that is lowest in ωB97M-V, which is the main method, and a saddle has the molecule's. ωB97M(2) is a double hybrid, which can fail badly for a partly filled d shell.", "CCSD(T)": "On restricted Hartree–Fock orbitals, in x2c-TZVPPall, plus MP2's change on going to x2c-QZVPPall with added diffuse functions. Hf to Hg instead have cc-pwCVTZ-PP and cc-pwCVQZ-PP, with core potentials. The valence is correlated, with any shells just under it. It isn't extrapolated to a complete basis.", "ωB97M-V in PySCF": "A repeat in a second code, PySCF, on the same structures, in def2-TZVPPD, which has core potentials beyond Kr and otherwise no relativity.", "plane_waves": "Four functionals that are used on metals' surfaces are shown for comparison, and enter no rate. They are PAW single points on the same structures and spins, with 10 Å or more between periodic images, and cutoffs centred on 510 or 570 eV. RPBE has no dispersion, and optB88-vdW is close kin to rev-vdW-DF2, so their agreement shows little.", "thermal_terms": "An ideal gas of rigid rotors with unscaled harmonic vibrations, in one conformer. The entropy of modes under about 100 cm⁻¹ is damped by Grimme's formula. All the methods share these terms, and the spin–orbit shift.", "charges_and_bond_orders": "Intrinsic charges come from our DFT code's own form of intrinsic atomic orbitals, and bond orders are Wiberg–Mayer indices in similar orbitals.", "rates": "A channel with a saddle has transition-state theory's rate, with no tunnelling. One without is a rough ceiling, as no path was calculated: the equilibrium constant, times the rate at which its products would rejoin at every collision of hard spheres 5 Å across. That ceiling and kT/h cap every channel. A barrier to rejoining, a change of spin or the need to line up can make the real rate lower by powers of ten. Each is then slowed to 100 Pa of N2 by Lindemann and Hinshelwood's formula, with strong collisions and harmonic states. They're forward rates alone, and an error of 10 kJ/mol changes one 8-fold at 300 °C. The shared entropies' error can be tenfold too, and isn't in the spread."}, "check_against_measurements": "On 36 measured main-group bond enthalpies (nearly all to H, halogens or alkyls, and none of them to Ga or In), ωB97M-V is off by a mean of 10 kJ/mol (3.1%), and passes the marks that were set beforehand. A check on 9 measured activation energies (of β-hydride elimination from alkyls of B, Al and Ga, and of the decay of SiH4, Si2H6 and GeH4) missed its marks, as only 5 gave a saddle in PBE0. With ωB97M-V added for such saddles, 9 of the same cases give one, and ωB97M-V is off by a mean of 10 kJ/mol (6.3%), and most on Si2H6, whose saddle lies under its products. Its changes between like molecules are 83% off, and too few are clear for a verdict. Those had too few cases like this molecule's fastest channel to check it. Against 5 measured rates of silanes' and aluminium alkyls' eliminations at high pressure, the rates were off by a mean factor of 18.1 in ωB97M-V, 19.8 in PBE0-D3(BJ) and 86.0 in r²SCAN-D4. As free-energy barriers, in ωB97M-V, 8 differences between them of over 0.2 eV (0.68 on average) were 29% off, and 100% had the right sign. So ωB97M-V missed our pass mark (tenfold, with differences under 50% off and 85% right in sign). No transition metal's rate was checked, nor the slowing at low pressure.", "searched": {"starts_of_the_molecule": 44, "channels_ranked_by_the_learned_potential": 17, "saddles_sought": 6, "saddles_that_it_found": 5}, "doubts": ["Some of these results are doubtful; see the notes after them."], "channels": [{"reaction": "SiH3OCH(CH2N(CH3)2)(CH3) → CH3N(CH2)CH3 + SiH3OCHCH3", "how": "a covalent bond breaks", "products_less_the_molecule": {"enthalpy_at_298_K_kJ_per_mol": {"ωB97M-V": 333.5, "PBE0-D3(BJ)": 317.2, "r²SCAN-D4": 297.2, "ωB97M(2)": 339.7, "CCSD(T)": 338.2, "ωB97M-V in PySCF": 334.5}, "agreement": "They agree on its sign, and span 42 kJ/mol, or 13% of ωB97M-V's.", "the_same_in_plane_waves": {"rev-vdW-DF2": 308.7, "r²SCAN+rVV10": 300.3, "optB88-vdW": 305.6, "RPBE": 247.5}, "PBE0-D3(BJ)_entropy_at_298_K_and_1_bar_J_per_mol_K": 227}, "ceiling_on_the_forward_rate_at_300_°C": {"log10_per_s_in_100_Pa_of_N2": {"ωB97M-V": -8.6, "PBE0-D3(BJ)": -7.1, "r²SCAN-D4": -5.3, "ωB97M(2)": -9.2, "CCSD(T)": -9.0}, "in_ωB97M-V": {"at_high_pressure": {"log10_per_s": -8.6, "Arrhenius_energy_kJ_per_mol": 334, "log10_of_the_prefactor_per_s": 21.8}, "log10_of_the_share_of_10_Pa_of_this_reactant_that_this_step_alone_would_split_at_equilibrium": -7.2}}}, {"reaction": "SiH3OCH(CH2N(CH3)2)(CH3) → SiH3OCH(CH2NCH3)(CH3) + CH3", "how": "a covalent bond breaks", "products_less_the_molecule": {"enthalpy_at_298_K_kJ_per_mol": {"ωB97M-V": 329.8, "PBE0-D3(BJ)": 318.6, "r²SCAN-D4": 290.1, "ωB97M(2)": 336.3, "CCSD(T)": 329.3, "ωB97M-V in PySCF": 330.3}, "agreement": "They agree on its sign, and span 46 kJ/mol, or 14% of ωB97M-V's.", "the_same_in_plane_waves": {"rev-vdW-DF2": 323.1, "r²SCAN+rVV10": 293.0, "optB88-vdW": 314.1, "RPBE": 267.3}, "PBE0-D3(BJ)_entropy_at_298_K_and_1_bar_J_per_mol_K": 191}, "ceiling_on_the_forward_rate_at_300_°C": {"log10_per_s_in_100_Pa_of_N2": {"ωB97M-V": -10.1, "PBE0-D3(BJ)": -9.1, "r²SCAN-D4": -6.5, "ωB97M(2)": -10.7, "CCSD(T)": -10.1}, "in_ωB97M-V": {"at_high_pressure": {"log10_per_s": -10.1, "Arrhenius_energy_kJ_per_mol": 328, "log10_of_the_prefactor_per_s": 19.8}, "log10_of_the_share_of_10_Pa_of_this_reactant_that_this_step_alone_would_split_at_equilibrium": -8.0}}}, {"reaction": "SiH3OCH(CH2N(CH3)2)(CH3) → SiHOCH(CH2N(CH3)2)(CH3) + H2", "how": "H and H join and leave the same Si", "products_less_the_molecule": {"enthalpy_at_298_K_kJ_per_mol": {"ωB97M-V": 115.1, "PBE0-D3(BJ)": 123.7, "r²SCAN-D4": 126.1, "ωB97M(2)": 115.1, "CCSD(T)": 115.1, "ωB97M-V in PySCF": 115.9}, "agreement": "They agree on its sign, and span 11 kJ/mol, or 10% of ωB97M-V's.", "the_same_in_plane_waves": {"rev-vdW-DF2": 105.7, "r²SCAN+rVV10": 125.6, "optB88-vdW": 108.5, "RPBE": 106.2}, "PBE0-D3(BJ)_entropy_at_298_K_and_1_bar_J_per_mol_K": 104}, "saddle": {"notes": "It's the lowest of 40 tries with the learned potential, refined in PBE0-D3(BJ). Only the potential's own saddle, which lies close by, was followed downhill to both sides.", "over_the_molecule": {"enthalpy_at_298_K_kJ_per_mol": {"ωB97M-V": 256.4, "PBE0-D3(BJ)": 240.9, "r²SCAN-D4": 235.8, "ωB97M(2)": 263.1, "CCSD(T)": 258.3, "ωB97M-V in PySCF": 256.9}, "agreement": "They agree on its sign, and span 27 kJ/mol, or 11% of ωB97M-V's.", "the_same_in_plane_waves": {"rev-vdW-DF2": 223.1, "r²SCAN+rVV10": 235.6, "optB88-vdW": 231.2, "RPBE": 223.9}, "PBE0-D3(BJ)_entropy_at_298_K_and_1_bar_J_per_mol_K": -5}, "in_PBE0-D3(BJ)": {"imaginary_wavenumber_cm⁻¹": 1266, "breaking": [{"bond": "Si–H", "length_Å": 1.743, "PBE0_order": 0.69}, {"bond": "Si–H", "length_Å": 1.516, "PBE0_order": 0.73}], "forming": [{"bond": "H–H", "length_Å": 1.179, "PBE0_order": 0.2}], "atoms_Å": "C 0.000 0.000 0.000; H -0.754 0.155 -0.771; H 0.821 0.697 -0.181; H 0.379 -1.021 -0.085; C -0.595 0.242 1.366; H -1.428 -0.461 1.521; C 0.427 0.053 2.476; H 0.779 -0.984 2.549; H 1.285 0.691 2.255; N -0.176 0.513 3.722; C 0.774 1.105 4.646; H 1.316 1.909 4.151; H 1.492 0.366 5.022; H 0.233 1.530 5.494; C -0.965 -0.520 4.375; H -1.685 -0.940 3.675; H -0.325 -1.325 4.758; H -1.525 -0.079 5.200; O -1.068 1.561 1.443; Si -1.636 2.121 2.926; H -2.390 3.457 2.100; H -3.033 2.652 2.674; H -0.845 3.240 3.495"}}, "forward_rate_at_300_°C": {"log10_per_s_in_100_Pa_of_N2": {"ωB97M-V": -10.5, "PBE0-D3(BJ)": -9.1, "r²SCAN-D4": -8.6, "ωB97M(2)": -11.1, "CCSD(T)": -10.6}, "in_ωB97M-V": {"at_high_pressure": {"log10_per_s": -10.5, "Arrhenius_energy_kJ_per_mol": 263, "log10_of_the_prefactor_per_s": 13.5}, "log10_of_the_share_of_10_Pa_of_this_reactant_that_this_step_alone_would_split_at_equilibrium": -0.5}}}, {"reaction": "SiH3OCH(CH2N(CH3)2)(CH3) → CH3N(CH3)CH2C(CH3)O + SiH4", "how": "H moves from C to Si through a ring of 4 atoms, and the bond between that Si and O breaks", "products_less_the_molecule": {"enthalpy_at_298_K_kJ_per_mol": {"ωB97M-V": 147.0, "PBE0-D3(BJ)": 148.2, "r²SCAN-D4": 143.7, "ωB97M(2)": 145.0, "CCSD(T)": 148.2, "ωB97M-V in PySCF": 148.0}, "agreement": "They agree on its sign, and span 5 kJ/mol, or 3% of ωB97M-V's.", "the_same_in_plane_waves": {"rev-vdW-DF2": 133.2, "r²SCAN+rVV10": 148.5, "optB88-vdW": 134.5, "RPBE": 85.1}, "PBE0-D3(BJ)_entropy_at_298_K_and_1_bar_J_per_mol_K": 168}, "saddle": {"notes": "It's the lowest of 32 tries with the learned potential, refined in PBE0-D3(BJ). It was followed downhill to both sides in PBE0-D3(BJ).", "over_the_molecule": {"enthalpy_at_298_K_kJ_per_mol": {"ωB97M-V": 253.9, "PBE0-D3(BJ)": 241.9, "r²SCAN-D4": 234.1, "ωB97M(2)": 255.1, "CCSD(T)": 259.1, "ωB97M-V in PySCF": 254.7}, "agreement": "They agree on its sign, and span 25 kJ/mol, or 10% of ωB97M-V's.", "the_same_in_plane_waves": {"rev-vdW-DF2": 224.9, "r²SCAN+rVV10": 235.1, "optB88-vdW": 229.5, "RPBE": 224.5}, "PBE0-D3(BJ)_entropy_at_298_K_and_1_bar_J_per_mol_K": -13}, "in_PBE0-D3(BJ)": {"imaginary_wavenumber_cm⁻¹": 538, "breaking": [{"bond": "C–H", "length_Å": 1.632, "PBE0_order": 0.26}, {"bond": "Si–O", "length_Å": 2.34, "PBE0_order": 0.14}], "forming": [{"bond": "Si–H", "length_Å": 1.632, "PBE0_order": 0.48}], "atoms_Å": "C 0.000 0.000 0.000; H -0.580 0.319 -0.863; H 0.986 0.470 -0.065; H 0.127 -1.083 -0.011; C -0.669 0.484 1.252; H -1.977 -0.490 1.321; C -0.252 -0.165 2.567; H -0.102 -1.236 2.444; H 0.685 0.283 2.916; N -1.334 0.095 3.518; C -1.072 1.280 4.338; H -0.881 2.125 3.681; H -0.213 1.107 4.994; H -1.951 1.496 4.943; C -1.623 -1.062 4.361; H -1.878 -1.914 3.732; H -0.765 -1.313 4.993; H -2.480 -0.835 4.995; O -1.156 1.634 1.314; Si -2.981 0.460 2.189; H -3.586 0.858 0.881; H -3.847 -0.621 2.773; H -3.279 1.645 3.055"}}, "forward_rate_at_300_°C": {"log10_per_s_in_100_Pa_of_N2": {"ωB97M-V": -10.6, "PBE0-D3(BJ)": -9.5, "r²SCAN-D4": -8.8, "ωB97M(2)": -10.7, "CCSD(T)": -11.1}, "in_ωB97M-V": {"at_high_pressure": {"log10_per_s": -10.6, "Arrhenius_energy_kJ_per_mol": 261, "log10_of_the_prefactor_per_s": 13.2}, "log10_of_the_share_of_10_Pa_of_this_reactant_that_this_step_alone_would_split_at_equilibrium": -0.4}}}, {"reaction": "SiH3OCH(CH2N(CH3)2)(CH3) → Hdmap + SiH2", "how": "H and O join and leave the same Si", "products_less_the_molecule": {"enthalpy_at_298_K_kJ_per_mol": {"ωB97M-V": 310.6, "PBE0-D3(BJ)": 318.2, "r²SCAN-D4": 330.5, "ωB97M(2)": 314.2, "CCSD(T)": 312.0, "ωB97M-V in PySCF": 311.9}, "agreement": "They agree on its sign, and span 20 kJ/mol, or 6% of ωB97M-V's.", "the_same_in_plane_waves": {"rev-vdW-DF2": 304.9, "r²SCAN+rVV10": 334.6, "optB88-vdW": 310.9, "RPBE": 267.6}, "PBE0-D3(BJ)_entropy_at_298_K_and_1_bar_J_per_mol_K": 169}, "saddle": {"notes": "It's the lowest of 40 tries with the learned potential, refined in PBE0-D3(BJ). Only the potential's own saddle, which lies close by, was followed downhill to both sides. In ωB97M-V's enthalpy it lies below the separate products.", "over_the_molecule": {"enthalpy_at_298_K_kJ_per_mol": {"ωB97M-V": 265.8, "PBE0-D3(BJ)": 251.4, "r²SCAN-D4": 246.8, "ωB97M(2)": 260.3, "CCSD(T)": 261.7, "ωB97M-V in PySCF": 266.4}, "agreement": "They agree on its sign, and span 20 kJ/mol, or 7% of ωB97M-V's.", "the_same_in_plane_waves": {"rev-vdW-DF2": 230.3, "r²SCAN+rVV10": 247.5, "optB88-vdW": 236.5, "RPBE": 237.5}, "PBE0-D3(BJ)_entropy_at_298_K_and_1_bar_J_per_mol_K": -17}, "in_PBE0-D3(BJ)": {"imaginary_wavenumber_cm⁻¹": 679, "breaking": [{"bond": "Si–H", "length_Å": 1.547, "PBE0_order": 0.81}, {"bond": "Si–O", "length_Å": 2.843, "PBE0_order": 0.16}], "forming": [{"bond": "O–H", "length_Å": 1.632, "PBE0_order": 0.16}], "atoms_Å": "C 0.000 0.000 0.000; H -0.244 -0.152 -1.051; H 0.559 0.935 0.083; H 0.636 -0.826 0.336; C -1.295 0.104 0.795; H -1.788 -0.907 0.717; C -0.945 0.217 2.297; H -0.522 -0.717 2.672; H -0.237 1.030 2.482; N -2.174 0.513 3.113; C -2.412 1.981 3.108; H -2.447 2.289 2.062; H -1.582 2.467 3.626; H -3.345 2.193 3.629; C -1.995 0.052 4.500; H -1.867 -1.029 4.513; H -1.113 0.529 4.931; H -2.875 0.319 5.085; O -2.116 1.089 0.384; Si -3.694 -0.296 2.301; H -3.488 -1.727 2.670; H -4.736 0.197 3.250; H -3.479 0.368 0.920"}}, "forward_rate_at_300_°C": {"log10_per_s_in_100_Pa_of_N2": {"ωB97M-V": -11.9, "PBE0-D3(BJ)": -10.5, "r²SCAN-D4": -11.4, "ωB97M(2)": -11.4, "CCSD(T)": -11.5}, "in_ωB97M-V": {"at_high_pressure": {"log10_per_s": -11.9, "Arrhenius_energy_kJ_per_mol": 273, "log10_of_the_prefactor_per_s": 13.0}, "log10_of_the_share_of_10_Pa_of_this_reactant_that_this_step_alone_would_split_at_equilibrium": -7.7}}}, {"reaction": "SiH3OCH(CH2N(CH3)2)(CH3) → SiH3OC(CH2)(CH3) + HN(CH3)2", "how": "an elimination", "products_less_the_molecule": {"enthalpy_at_298_K_kJ_per_mol": {"ωB97M-V": 69.8, "PBE0-D3(BJ)": 75.0, "r²SCAN-D4": 65.4, "ωB97M(2)": 71.9, "CCSD(T)": 69.5, "ωB97M-V in PySCF": 70.8}, "agreement": "They agree on its sign, and span 10 kJ/mol, or 14% of ωB97M-V's.", "the_same_in_plane_waves": {"rev-vdW-DF2": 64.8, "r²SCAN+rVV10": 69.8, "optB88-vdW": 63.5, "RPBE": 10.1}, "PBE0-D3(BJ)_entropy_at_298_K_and_1_bar_J_per_mol_K": 193}, "saddle": "In 48 tries the learned potential found no saddle that joins these, which doesn't show that there is none. It has no rate."}], "these_channels_together": {"conditions": "10 Pa of the vapour in 100 Pa of N2. In ωB97M-V at 300 °C the fastest is SiH3OCH(CH2N(CH3)2)(CH3) → CH3N(CH2)CH3 + SiH3OCHCH3, which has only a ceiling. It's for single molecules, with no oligomer counted.", "fastest_of_them_at_300_°C": "the same in every method", "log10_of_the_ceiling_on_the_forward_rate_per_s": {"100 °C": {"ωB97M-V": -22.9, "PBE0-D3(BJ)": -20.9, "r²SCAN-D4": -19.6, "ωB97M(2)": -23.3, "CCSD(T)": -23.4}, "200 °C": {"ωB97M-V": -14.8, "PBE0-D3(BJ)": -13.1, "r²SCAN-D4": -11.0, "ωB97M(2)": -15.3, "CCSD(T)": -15.2}, "300 °C": {"ωB97M-V": -8.6, "PBE0-D3(BJ)": -7.1, "r²SCAN-D4": -5.3, "ωB97M(2)": -9.1, "CCSD(T)": -9.0}, "400 °C": {"ωB97M-V": -4.1, "PBE0-D3(BJ)": -2.8, "r²SCAN-D4": -1.2, "ωB97M(2)": -4.6, "CCSD(T)": -4.4}}, "spread_across_methods_in_powers_of_ten": {"100 °C": 3.8, "200 °C": 4.3, "300 °C": 3.9, "400 °C": 3.3}, "°C_at_which_the_ceiling_on_the_forward_rate_reaches_0.01_per_s": {"ωB97M-V": 460, "PBE0-D3(BJ)": 425, "r²SCAN-D4": 380, "ωB97M(2)": 470, "CCSD(T)": 470}, "°C_at_which_SiH3OCH(CH2N(CH3)2)(CH3) → CH3N(CH2)CH3 + SiH3OCHCH3_alone_would_split_1%_of_10_Pa_of_its_reactant_at_equilibrium": {"ωB97M-V": 595, "PBE0-D3(BJ)": 550, "r²SCAN-D4": 500, "ωB97M(2)": 610, "CCSD(T)": 605}}, "species": [{"species": "SiH3OCH(CH2N(CH3)2)(CH3)", "spin_in_ωB97M-V": "singlet", "in_PBE0-D3(BJ)": {"bond_lengths_Å": {"C–H": [1.09, 1.1], "C–C": [1.51, 1.52], "C–O": [1.41], "C–N": [1.45], "Si–O": [1.66], "Si–H": [1.49]}, "further_contact_that_closes_a_ring_Å": {"Si–N": 2.6}, "dipole_moment_D": 3.5, "highest_filled_level_eV": -6.76, "orbital_gap_eV": 6.46, "zero_point_energy_kJ_per_mol": 521.3, "entropy_at_298_K_J_per_mol_K": 417, "atoms_Å": "C 0.000 0.000 0.000; H -0.752 0.048 -0.787; H 0.766 0.749 -0.212; H 0.462 -0.989 -0.021; C -0.635 0.268 1.346; H -1.402 -0.497 1.527; C 0.387 0.223 2.466; H 0.842 -0.778 2.540; H 1.185 0.932 2.224; N -0.226 0.649 3.707; C 0.727 1.171 4.659; H 1.294 1.985 4.205; H 1.433 0.404 5.012; H 0.196 1.571 5.525; C -1.060 -0.370 4.307; H -1.815 -0.713 3.601; H -0.474 -1.239 4.642; H -1.582 0.050 5.168; O -1.260 1.526 1.316; Si -1.666 2.505 2.588; H -2.453 3.544 1.862; H -2.599 1.923 3.591; H -0.553 3.253 3.235"}}, {"species": "CH3N(CH2)CH3", "spin_in_ωB97M-V": "doublet", "in_PBE0-D3(BJ)": {"bond_lengths_Å": {"C–H": [1.08, 1.09, 1.1], "C–N": [1.37, 1.44]}, "atoms_Å": "C 0.000 0.000 0.000; H 0.278 0.872 -0.575; H 0.413 -0.136 0.989; N -0.320 -1.135 -0.704; C -0.964 -0.959 -1.979; H -2.025 -0.686 -1.873; H -0.462 -0.167 -2.537; H -0.900 -1.882 -2.557; C -0.788 -2.267 0.051; H -0.162 -2.404 0.933; H -0.727 -3.170 -0.558; H -1.830 -2.141 0.384"}}, {"species": "SiH3OCHCH3", "spin_in_ωB97M-V": "doublet", "in_PBE0-D3(BJ)": {"bond_lengths_Å": {"C–H": [1.09, 1.1], "C–C": [1.47], "C–O": [1.36], "Si–O": [1.66], "Si–H": [1.48, 1.49]}, "atoms_Å": "C 0.000 0.000 0.000; H -0.833 0.613 -0.345; H 0.921 0.401 -0.447; H 0.094 0.118 1.083; C -0.219 -1.413 -0.361; H -0.742 -1.693 -1.272; O 0.708 -2.296 0.103; Si 0.518 -3.934 -0.042; H 1.811 -4.529 0.359; H 0.191 -4.280 -1.450; H -0.576 -4.414 0.838"}}, {"species": "CH3", "spin_in_ωB97M-V": "doublet", "in_PBE0-D3(BJ)": {"bond_lengths_Å": {"C–H": [1.08]}, "atoms_Å": "C 0.000 0.000 0.000; H 0.208 0.568 0.894; H -0.318 -1.029 0.076; H 0.110 0.460 -0.970"}}, {"species": "SiH3OCH(CH2NCH3)(CH3)", "spin_in_ωB97M-V": "doublet", "in_PBE0-D3(BJ)": {"bond_lengths_Å": {"C–H": [1.09, 1.1], "C–N": [1.42], "C–C": [1.51, 1.52], "C–O": [1.41], "Si–O": [1.65], "Si–H": [1.48, 1.49]}, "atoms_Å": "C 0.000 0.000 0.000; H 0.163 0.811 0.724; H 0.809 0.080 -0.741; H -0.952 0.161 -0.505; N 0.024 -1.275 0.635; C 1.228 -1.537 1.348; H 1.370 -0.796 2.152; H 2.100 -1.437 0.681; C 1.189 -2.941 1.921; H 0.318 -3.003 2.589; C 2.444 -3.283 2.688; H 3.316 -3.220 2.034; H 2.585 -2.598 3.526; H 2.384 -4.299 3.077; O 1.033 -3.878 0.878; Si -0.294 -4.055 -0.088; H -0.219 -5.473 -0.529; H -1.558 -3.844 0.661; H -0.268 -3.213 -1.312"}}, {"species": "CH3N(CH3)CH2C(CH3)O", "spin_in_ωB97M-V": "singlet", "in_PBE0-D3(BJ)": {"bond_lengths_Å": {"C–H": [1.09, 1.1], "C–C": [1.5, 1.52], "C–O": [1.21], "C–N": [1.44, 1.45]}, "atoms_Å": "C 0.000 0.000 0.000; H 0.168 -0.754 0.771; H -0.017 0.995 0.439; H -0.969 -0.239 -0.445; C 1.076 -0.076 -1.044; O 1.817 0.845 -1.279; C 1.160 -1.358 -1.855; H 2.129 -1.361 -2.379; H 0.379 -1.277 -2.620; N 0.920 -2.551 -1.080; C 0.623 -3.688 -1.920; H 0.402 -4.557 -1.297; H 1.458 -3.955 -2.590; H -0.254 -3.479 -2.534; C 2.031 -2.830 -0.197; H 1.795 -3.689 0.434; H 2.225 -1.975 0.453; H 2.961 -3.050 -0.748"}}, {"species": "SiH4", "spin_in_ωB97M-V": "singlet", "in_PBE0-D3(BJ)": {"bond_lengths_Å": {"Si–H": [1.48]}, "atoms_Å": "Si 0.000 0.000 0.000; H 0.580 -1.203 -0.647; H -1.401 0.180 -0.455; H 0.023 -0.172 1.474; H 0.798 1.194 -0.371"}}, {"species": "SiHOCH(CH2N(CH3)2)(CH3)", "spin_in_ωB97M-V": "singlet", "in_PBE0-D3(BJ)": {"bond_lengths_Å": {"C–H": [1.09, 1.1], "C–C": [1.51, 1.54], "C–O": [1.41], "C–N": [1.46, 1.47], "Si–O": [1.71], "Si–H": [1.55]}, "further_contact_that_closes_a_ring_Å": {"Si–N": 2.04}, "atoms_Å": "C 0.000 0.000 0.000; H 0.867 -0.641 0.181; H 0.188 0.979 0.447; H -0.117 0.126 -1.076; C -1.258 -0.598 0.593; H -1.462 -1.556 0.096; C -1.093 -0.839 2.104; H -0.402 -0.108 2.523; H -0.714 -1.846 2.314; N -2.391 -0.625 2.763; C -2.245 -0.363 4.193; H -1.820 -1.229 4.708; H -1.597 0.502 4.328; H -3.225 -0.141 4.616; C -3.293 -1.760 2.536; H -3.432 -1.900 1.465; H -4.261 -1.542 2.985; H -2.878 -2.671 2.977; O -2.374 0.230 0.383; Si -3.089 0.995 1.731; H -1.853 1.742 2.302"}}, {"species": "H2", "spin_in_ωB97M-V": "singlet", "in_PBE0-D3(BJ)": {"bond_lengths_Å": {"H–H": [0.74]}, "atoms_Å": "H 0.000 0.000 0.000; H -0.017 0.678 -0.309"}}, {"species": "Hdmap", "spin_in_ωB97M-V": "singlet", "in_PBE0-D3(BJ)": {"bond_lengths_Å": {"C–H": [1.09, 1.1], "C–C": [1.51, 1.52], "C–O": [1.41], "O–H": [0.97], "C–N": [1.45]}, "atoms_Å": "C 0.000 0.000 0.000; H -0.977 0.453 0.172; H 0.469 0.506 -0.846; H -0.152 -1.050 -0.257; C 0.857 0.118 1.237; H 0.996 1.187 1.462; O 0.196 -0.507 2.316; H 0.902 -0.758 2.927; C 2.219 -0.531 1.043; H 2.056 -1.552 0.688; H 2.792 0.005 0.267; N 2.942 -0.609 2.300; C 3.487 0.669 2.703; H 2.696 1.414 2.786; H 3.961 0.574 3.681; H 4.240 1.045 1.990; C 3.970 -1.624 2.274; H 4.763 -1.407 1.538; H 3.531 -2.591 2.026; H 4.436 -1.703 3.257"}}, {"species": "SiH2", "spin_in_ωB97M-V": "singlet", "in_PBE0-D3(BJ)": {"bond_lengths_Å": {"Si–H": [1.52]}, "atoms_Å": "Si 0.000 0.000 0.000; H 1.512 0.040 -0.197; H -0.111 -1.256 -0.858"}}, {"species": "SiH3OC(CH2)(CH3)", "spin_in_ωB97M-V": "singlet", "in_PBE0-D3(BJ)": {"bond_lengths_Å": {"C–H": [1.08, 1.09], "C–C": [1.33, 1.49], "C–O": [1.36], "Si–O": [1.66], "Si–H": [1.48, 1.49]}, "atoms_Å": "C 0.000 0.000 0.000; H -0.373 0.013 -1.017; H 1.026 0.298 0.158; C -0.754 -0.366 1.034; C -0.296 -0.404 2.448; H -0.400 -1.415 2.850; H 0.743 -0.093 2.533; H -0.917 0.253 3.062; O -2.053 -0.755 0.921; Si -2.919 -0.844 -0.489; H -3.005 0.488 -1.139; H -4.260 -1.313 -0.080; H -2.293 -1.805 -1.432"}}, {"species": "HN(CH3)2", "spin_in_ωB97M-V": "singlet", "in_PBE0-D3(BJ)": {"bond_lengths_Å": {"C–H": [1.09, 1.1], "C–N": [1.45], "N–H": [1.01]}, "atoms_Å": "C 0.000 0.000 0.000; H -0.868 -0.658 0.091; H -0.229 0.743 -0.765; H 0.844 -0.614 -0.354; N 0.241 0.653 1.266; H 0.952 1.363 1.157; C 0.626 -0.271 2.308; H 1.496 -0.897 2.051; H -0.209 -0.944 2.522; H 0.853 0.274 3.225"}}], "relaxed_again_in_plane_waves": {"method": "From the same search, relaxed in rev-vdW-DF2 with the spin held, and with vibrations by finite differences. Its entropy is harmonic, at 1 bar, with softer modes raised to 50 cm⁻¹.", "species": [{"species": "SiH3OCH(CH2N(CH3)2)(CH3)", "in_rev-vdW-DF2": {"spin": "singlet", "entropy_at_298_K_J_per_mol_K": 422, "wavenumbers_cm⁻¹_(imaginary_as_negative)": "43 90 120 158 216 224 227 266 297 343 370 404 414 477 521 679 687 715 829 876 906 909 954 974 985 1031 1035 1067 1081 1098 1130 1149 1191 1260 1266 1302 1322 1354 1361 1393 1413 1431 1432 1436 1445 1447 1451 1459 2114 2131 2134 2836 2846 2856 2874 2948 2965 2977 2986 3017 3022 3031 3032"}}]}, "notes_on_the_results": {"doubts": ["The total lacks SiH3OCH(CH2N(CH3)2)(CH3) → SiH3OC(CH2)(CH3) + HN(CH3)2, which has no rate but may be faster."]}, "run_times": ["search over shapes, conformers and spins, with the learned potential OrbMol-v2, 13 runs (2 to 23 atoms): 11 to 143 s each on 4 vCPUs (AMD EPYC, Intel Xeon).", "rev-vdW-DF2 relaxations and vibrations in plane waves, in our DFT code (23 atoms): 1,861 s on 8 vCPUs (AMD EPYC).", "single points in four functionals in plane waves, in our DFT code, 18 runs (2 to 23 atoms): 44 to 312 s each on 8 vCPUs (AMD EPYC).", "PBE0-D3(BJ) relaxations and vibrations, in our DFT code, 5 runs (18 to 23 atoms): 56 to 235 s each on 8 vCPUs (AMD EPYC).", "single points in four functionals, with PBE0's charges and bond orders, in our DFT code, 8 runs (18 to 23 atoms): 47 to 154 s each on 8 vCPUs (AMD EPYC).", "survey of the ways to fall apart, with the learned potential OrbMol-v2 (23 atoms): 94 s on 4 vCPUs (AMD EPYC).", "CCSD(T) in a triple-zeta basis, and MP2 in a quadruple-zeta one, in our DFT code, 5 runs (19 to 23 atoms): 214 to 723 s each on 32 vCPUs (AMD EPYC).", "PBE0-D3(BJ) relaxations and vibrations, in our DFT code, 8 runs (2 to 13 atoms): 4 to 104 s each on 4 vCPUs (AMD EPYC).", "single points in four functionals, with PBE0's charges and bond orders, in our DFT code, 8 runs (2 to 13 atoms): 6 to 90 s each on 4 vCPUs (AMD EPYC).", "CCSD(T) in a triple-zeta basis, and MP2 in a quadruple-zeta one, in our DFT code, 3 runs (10 to 12 atoms): 8 to 90 s each on 8 vCPUs (AMD EPYC).", "CCSD(T) in a triple-zeta basis, and MP2 in a quadruple-zeta one, in our DFT code, 4 runs (2 to 5 atoms): 3 to 4 s each on 4 vCPUs (AMD EPYC).", "CCSD(T) in a triple-zeta basis, and MP2 in a quadruple-zeta one, in our DFT code, in which at least one calculation stopped for want of memory (19 atoms): 128 s on 16 vCPUs (AMD EPYC).", "search for a saddle point, with the learned potential OrbMol-v2, 6 runs (23 atoms): 481 to 1,017 s each on 4 vCPUs (AMD EPYC).", "CCSD(T) in a triple-zeta basis, and MP2 in a quadruple-zeta one, in our DFT code, 4 runs (13 to 21 atoms): 32 to 464 s each on 16 vCPUs (AMD EPYC).", "PBE0-D3(BJ) saddle search and vibrations, in our DFT code, 3 runs (23 atoms): 121 to 363 s each on 8 vCPUs (AMD EPYC)."]}